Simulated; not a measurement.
{"property": "energy of a planar fault", "host": "BAs", "host_structure": "zinc-blende", "fault": "coherent twin boundary on (1 1 1)", "condition": "−2% of biaxial strain", "series": ["The coherent twin boundary on (1 1 1) in zinc-blende BAs, by biaxial strain"], "definition": "The energy is the excess over the perfect crystal, for each unit of the fault's area. The twin is a rotated one, which keeps the crystal's polarity. A negative energy means that the faulted crystal lies below the perfect one. The strain lies in the fault's plane, and the crystal is free along the normal.", "method": "r²SCAN, with plane waves and PAW, in a periodic cell of 52 atoms with no vacuum, and two boundaries in its 72 Å. The stacking defines the structure, so none was searched for. The atoms and the cell relaxed along the normal, keeping the threefold symmetry. The plane waves faded out smoothly about a cutoff of 390 eV, with Gaussian smearing of 0.01 eV, and energies are taken to zero width. It was relaxed on 8×8×1 k-points, and its energy is on 14×14×1. The DFT code's search for lower electronic states ran on each final structure, and included magnetic ones. HSE06, PBEsol and LDA repeated it as single points on r²SCAN's structures, at 300, 300 and 300 eV. The structures were scaled by 0.997 for PBEsol and 0.989 for LDA, which brings the pure host to that functional's own volume. HSE06 took the coarser mesh, and its energies add r²SCAN's change from that to the finer one. TASK gave band edges alone. There is no spin–orbit coupling, and no vibration or temperature. Neighbours are listed out to 2.53 Å, or to 1.22 times the nearest one's distance if that is more.", "known_errors": "Against measured intrinsic, I2 and single Shockley faults in 20 semiconductors, the median error was 10% (6 mJ/m²) in r²SCAN, 11% in HSE06, 18% in PBEsol and 29% in LDA. r²SCAN missed by a factor of 1.7 to 4.6 in ZnO, where it was low, and in GaN, InN, BeO, ZnS and ZnSe, where it was high. Other stackings' energies weren't checked. Cells half as long again moved 14 faults' energies by 1.2 mJ/m² (0.5%) on average, and at most by 9 (2.5%). The effect of strain or of carriers hasn't been checked against measurements.", "fault_energy_mJ_per_m2": {"r2SCAN": -7.5, "HSE06": -8.3, "PBEsol": -23.7, "LDA": -25.6}, "agreement": "The methods agree on the sign. They span 18.1, or 111% of their mean size.", "band_edges": {"about": "These are one-electron levels of the repeated cell, with no exciton. Each shift is from the perfect crystal's edge, aligned by the atoms' potentials midway between faults, and a narrowing over the gap means that the bands overlap. r²SCAN looked for the edges at the crystal's valleys and along lines of the plane's zone, and the other functionals took its best k-points, which are in the cell's first two reciprocal vectors. A share is a level's within 4 Å of a fault's middle, where 23% of the atoms lie. A level that the fault binds weakly or repels depends on the faults' spacing, and on the field that their steps of potential leave between them. A shift away from the gap comes from the repetition, and a lone fault has none. Against 12 measured falls of an exciton's energy at stacking faults, HSE06's narrowing had a median error of 23% (0.03 eV). It was within 15% for six of seven faults in 4H-SiC and 78% too large for the (4,1) fault, and 31 to 52% too small in GaN, ZnO and GaAs. Other boundaries' levels weren't checked. Cells half as long again moved five narrowings by 0.02 eV (14%) on average, and more than doubled 3C-SiC's, which is polar.", "HSE06": {"perfect_gap_eV": 1.695, "narrowing_eV": -0.044, "last_filled_level": {"shift_eV": 0.021, "share_near_a_fault": 0.33, "k_in_the_plane": [0.0, 0.0]}, "first_empty_level": {"shift_eV": 0.064, "share_near_a_fault": 0.12, "k_in_the_plane": [0.4, 0.0]}}, "r2SCAN": {"perfect_gap_eV": 1.237, "narrowing_eV": -0.043, "last_filled_level": {"shift_eV": 0.02, "share_near_a_fault": 0.32, "k_in_the_plane": [0.0, 0.0]}, "first_empty_level": {"shift_eV": 0.063, "share_near_a_fault": 0.12, "k_in_the_plane": [0.4, 0.0]}}, "TASK": {"perfect_gap_eV": 1.427, "narrowing_eV": -0.045, "last_filled_level": {"shift_eV": 0.021, "share_near_a_fault": 0.32, "k_in_the_plane": [0.0, 0.0]}, "first_empty_level": {"shift_eV": 0.066, "share_near_a_fault": 0.12, "k_in_the_plane": [0.4, 0.0]}}, "agreement_on_the_narrowing": "The methods agree on the sign. They span 0.002, or 5% of their mean size."}, "rise_in_an_electron's_potential_energy_across_the_fault_towards_the_cation_face_eV": {"r2SCAN": -0.019, "HSE06": -0.024, "PBEsol": -0.018, "LDA": -0.019}, "at_the_fault_r2SCAN": {"energy_for_each_cell_of_the_plane_meV": -4.5, "area_of_that_cell_ang2": 9.52, "on_the_coarser_mesh_mJ_per_m2": -7.1, "expansion_along_the_normal_ang": 0.015, "layers_by_cubic_or_hexagonal_stacking": "cccccchcccccccccccchcccccc", "nearest_inequivalent_atoms": [{"element": "As", "height_ang": -4.52, "stacking": "cubic", "neighbours_ang": "3 B at 2.040, 1 B at 2.069", "bader_charge_e": -0.22}, {"element": "B", "height_ang": -3.82, "stacking": "cubic", "neighbours_ang": "3 As at 2.040, 1 As at 2.067", "bader_charge_e": 0.23}, {"element": "As", "height_ang": -1.75, "stacking": "cubic", "neighbours_ang": "3 B at 2.040, 1 B at 2.067", "bader_charge_e": -0.22}, {"element": "B", "height_ang": -1.04, "stacking": "hexagonal", "neighbours_ang": "3 As at 2.040, 1 As at 2.087", "bader_charge_e": 0.21}, {"element": "As", "height_ang": 1.04, "stacking": "hexagonal", "neighbours_ang": "3 B at 2.041, 1 B at 2.087", "bader_charge_e": -0.23}, {"element": "B", "height_ang": 1.75, "stacking": "cubic", "neighbours_ang": "3 As at 2.041, 1 As at 2.065", "bader_charge_e": 0.22}, {"element": "As", "height_ang": 3.82, "stacking": "cubic", "neighbours_ang": "3 B at 2.040, 1 B at 2.065", "bader_charge_e": -0.22}, {"element": "B", "height_ang": 4.52, "stacking": "cubic", "neighbours_ang": "3 As at 2.040, 1 As at 2.068", "bader_charge_e": 0.22}]}, "perfect_crystal_r2SCAN": {"space_group": "F-43m (216)", "unstrained_cell_to_which_the_indices_refer": {"a_ang": 4.785, "b_ang": 4.785, "c_ang": 4.785, "alpha": 90.0, "beta": 90.0, "gamma": 90.0}, "bulk_modulus_at_fixed_shape_and_sites_GPa": 141, "unstrained_gap_eV": 1.38, "stress_xx_yy_zz_GPa_tension_positive": [-8.3, -8.3, 0.0], "atoms": [{"element": "As", "neighbours_ang": "3 B at 2.040, 1 B at 2.069", "bader_charge_e": -0.22}, {"element": "B", "neighbours_ang": "3 As at 2.040, 1 As at 2.069", "bader_charge_e": 0.22}]}, "structure_r2SCAN": {"space_group": "P6_3mc (186)", "cell_ang": [[3.316, 0.0, 0.0], [1.658, 2.871, 0.0], [0.0, 0.0, 72.159]], "atoms_ang": ["B 0.000 0.000 -0.015", "As 0.000 0.000 2.053", "B 3.316 1.914 2.759", "As 3.316 1.914 4.828", "B 1.658 0.957 5.533", "As 1.658 0.957 7.602", "B 0.000 0.000 8.307", "As 0.000 0.000 10.376", "B 3.316 1.914 11.081", "As 3.316 1.914 13.150", "B 1.658 0.957 13.855", "As 1.658 0.957 15.922", "B 0.000 0.000 16.627", "As 0.000 0.000 18.714", "B 1.658 0.957 19.424", "As 1.658 0.957 21.489", "B 3.316 1.914 22.194", "As 3.316 1.914 24.262", "B 0.000 0.000 24.967", "As 0.000 0.000 27.036", "B 1.658 0.957 27.742", "As 1.658 0.957 29.810", "B 3.316 1.914 30.516", "As 3.316 1.914 32.585", "B 0.000 0.000 33.290", "As 0.000 0.000 35.359", "B 1.658 0.957 36.064", "As 1.658 0.957 38.133", "B 3.316 1.914 38.838", "As 3.316 1.914 40.907", "B 0.000 0.000 41.613", "As 0.000 0.000 43.681", "B 1.658 0.957 44.387", "As 1.658 0.957 46.455", "B 3.316 1.914 47.161", "As 3.316 1.914 49.229", "B 0.000 0.000 49.934", "As 0.000 0.000 52.001", "B 1.658 0.957 52.707", "As 1.658 0.957 54.794", "B 0.000 0.000 55.503", "As 0.000 0.000 57.568", "B 3.316 1.914 58.273", "As 3.316 1.914 60.342", "B 1.658 0.957 61.047", "As 1.658 0.957 63.116", "B 0.000 0.000 63.821", "As 0.000 0.000 65.890", "B 3.316 1.914 66.595", "As 3.316 1.914 68.664", "B 1.658 0.957 69.370", "As 1.658 0.957 71.438"]}, "run_times": ["r²SCAN relaxation of the perfect crystal, in the DFT code (2 atoms): 7 s on 8 vCPUs (AMD EPYC).", "r²SCAN relaxation of a fault, with single points of it and of the perfect crystal, in the DFT code (52 atoms): 396 s on 16 vCPUs (Intel Xeon 6975P-C).", "HSE06 single points on r²SCAN's structures, in the DFT code (52 atoms): 1,479 s on 16 vCPUs (AMD EPYC 9755).", "PBEsol search for the perfect crystal's volume, in the DFT code (2 atoms): 7 s on 8 vCPUs (AMD EPYC).", "PBEsol single points on r²SCAN's structures, in the DFT code (52 atoms): 315 s on 16 vCPUs (Intel Xeon).", "LDA search for the perfect crystal's volume, in the DFT code (2 atoms): 5 s on 8 vCPUs (Intel Xeon).", "LDA single points on r²SCAN's structures, in the DFT code (52 atoms): 143 s on 16 vCPUs (AMD EPYC).", "TASK single points on r²SCAN's structures, in the DFT code (52 atoms): 240 s on 16 vCPUs (AMD EPYC)."]}